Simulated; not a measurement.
{"formula": "Ru2Ir3", "space_group": "C2/c", "property": "relaxed structure and formation energy", "method": {"name": "r²SCAN", "program": "dft", "known_error": "On alloys and other crystals with few anions or none in our tests, it missed measured formation enthalpies by 0.05 eV per atom and volumes by 1.5% on average. Its competing phases and elements may have used any of our builds. Put on one zero, their energies agreed within 0.13 meV per atom in nine of ten, but about one magnetic run in fifty ended in another state."}, "notes": ["A learned potential took the relaxation's first steps, and DFT finished it. No distortion of lower symmetry was looked for, except any that an order of spins or orbitals brings, so the crystal may be unstable against one.", "The values with spin–orbit coupling rest on a further run, with no atom moved. All the others leave it out.", "The hull is built from a list of measured and predicted phases of these elements, in the same method. Most of those were relaxed by a learned potential and then loosely by DFT, which in a few left the potential's cell as it was.", "In our tests the cohesive energies of 22 transition metals missed by 0.4 eV per atom on average, and a compound carries its elements' errors in proportion.", "The states at the Fermi level are averaged over about 0.1 eV.", "A label such as Ir1 counts that element's sites, in the structure's order.", "The formation energy is relative to hcp Ru and fcc Ir.", "Our list of phases has no other structure of this formula, so none was compared."], "structure": {"cell": {"a": 9.084, "b": 4.718, "c": 6.961, "beta": 110.99}, "sites": [["Ru", "8f", 0.2011, 0.1672, 0.1505], ["Ir", "4e", 0, 0.834, 0.25], ["Ir", "8f", 0.1011, 0.3329, 0.4506]], "relaxed_in": "r²SCAN", "before_relaxation": {"source": "a calculated one from the Alexandria database", "space_group": "C2/c", "cell": {"a": 9.146, "b": 4.76, "c": 7.025, "beta": 111}, "sites": [["Ru", "8f", 0.2011, 0.1669, 0.1506], ["Ir", "4e", 0, 0.8337, 0.25], ["Ir", "8f", 0.101, 0.3327, 0.4506]]}}, "values": {"formation_energy_eV_per_atom": -0.031, "energy_above_hull_meV_per_atom": 17, "cohesive_energy_eV_per_atom": 6.82, "band_gap_eV": 0.0, "states_at_fermi_level_per_eV_per_atom": 0.92, "unenhanced_sommerfeld_coefficient_mJ_per_K2_per_mol_of_atoms": 2.18, "density_g_per_cm3": 18.57, "volume_Å3_per_atom": 13.93, "magnetic_order": "none", "formation_energy_with_spin_orbit_eV_per_atom": -0.037, "band_gap_with_spin_orbit_eV": 0.0, "states_at_fermi_level_with_spin_orbit_per_eV_per_atom": 0.93, "dimensions_of_bonding": 3, "is_polar": false, "nearest_neighbours_Å": {"Ir–Ir": 2.66, "Ru–Ir": 2.67}, "neighbours": {"Ru": "9 Ir at 2.67 to 2.73 Å and 3 Ru (1 at 2.67 and 2 at 2.72 Å) [anticuboctahedron]", "Ir1": "6 Ru (2 at 2.67, 2 at 2.68 and 2 at 2.73 Å) and 6 Ir (2 at 2.68, 2 at 2.72 and 2 at 2.73 Å) [anticuboctahedron]", "Ir2": "6 Ir at 2.66 to 2.74 Å and 6 Ru at 2.67 to 2.72 Å [anticuboctahedron]"}, "lowest_mixture_of_other_formulas": [{"formula": "RuIr", "space_group": "Pmma", "share_of_atoms": 0.7, "formation_energy_eV_per_atom": -0.052, "structure_is_from": "our own calculations"}, {"formula": "RuIr5", "space_group": "Cmmm", "share_of_atoms": 0.3, "formation_energy_eV_per_atom": -0.038, "structure_is_from": "Alexandria"}], "energy_above_that_mixture_meV_per_atom": 17}, "notes_on_the_results": {"notes": ["The relaxed crystal is itself among the listed phases, one from Alexandria.", "No lower state came from starting with parallel or opposed spins."]}, "run_times": {"relaxation_and_ground_state": ["The learned potential PET-MAD, first guess at the structure, which DFT may not use (10 atoms): 12 s on 4 vCPUs (Intel Xeon).", "r²SCAN single point, 3 runs (10 atoms): from 19 s (240 k-points, light settings) to 27 s (756 k-points) on 4 vCPUs, summing to 72 s.", "r²SCAN single point, 15 runs (spin-polarised, light settings): from 8 s (10 atoms, 240 k-points) to 25 s (20 atoms, 120 k-points) on 16 vCPUs (AMD EPYC), summing to 3.5 min.", "r²SCAN relaxation (10 atoms, 288 k-points, 5 steps): 26 s on 4 vCPUs (AMD EPYC 9R45).", "r²SCAN relaxation (10 atoms, 756 k-points, 4 steps): 3 s on one H100 GPU.", "r²SCAN single point with band energies (10 atoms, 405 k-points, bands at 444 k-points): 2.7 min on 4 vCPUs (AMD EPYC 7R43).", "r²SCAN single point with density of states (10 atoms, 144 k-points, 1,152-point k-mesh for the density of states): 23 s on 4 vCPUs (Intel Xeon Platinum 8488C).", "r²SCAN+SOC single point with density of states (10 atoms, 144 k-points, 1,152-point k-mesh for the density of states): 4 s on one H100 GPU.", "Together these used 76 vCPU-minutes and 8 s of an H100."]}}